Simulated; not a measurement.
{"formula": "Ba2ZnSbO6", "space_group": "R-3m", "property": "refractive index and optical absorption", "method": {"name": "r²SCAN by independent particles, moved to HSE06's gap, without excitons, local fields, phonons or spin–orbit coupling", "program": "dft", "known_error": "We have no test on magnets, and in our tests on 54 other crystals with direct gaps over 1.2 eV, it missed the refractive index measured below the gap by 3% on average."}, "notes": ["The onsets share the error of HSE06's gap. We have no test on such magnets, and in our tests on 44 magnetic insulators of 3d metals HSE06 missed the measured gap by 0.7 eV on average.", "The remaining notes are on the crystal's structure and ground state.", "By the formula's charges, its anions' p bands have holes, which r²SCAN tends to spread too far. A real crystal would probably trap those, on single anions or between two, and so have a wider gap.", "r²SCAN can choose the wrong magnetic order, or give one to a crystal that really has none."], "caution": "Some of these results are doubtful; see the notes after them.", "values": {"refractive_index_at_long_wavelengths": 2.62, "electronic_permittivity": 6.84, "refractive_index_at_589_nm": 1.78, "refractive_index_at_589_nm_by_polarisation": {"across c": 1.9, "along c": 1.51}, "birefringence_at_long_wavelengths": 0.584, "birefringence_at_589_nm": 0.458, "abbe_number": null, "onset_of_direct_absorption_at_1_per_μm_eV": 1.02, "onset_above_band_gap_eV": 0.09, "onset_of_direct_absorption_at_10_per_μm_eV": 1.15, "direct_absorption_at_589_nm_per_μm": 11, "efficiency_of_an_ideal_solar_cell_0.5_μm_thick_by_direct_absorption_percent": 28.2}, "structure": {"cell": {"a": 5.829, "c": 29.411}, "sites": [["Ba", "6c", 0, 0, 0.1258], ["Ba", "6c", 0, 0, 0.291], ["Zn", "3a", 0, 0, 0], ["Zn", "3b", 0, 0, 0.5], ["Sb", "6c", 0, 0, 0.4091], ["O", "18h", 0.1509, 0.8491, 0.4558], ["O", "18h", 0.1645, 0.8355, 0.6249]], "relaxed_in": "r²SCAN", "starting_structure": "a calculated one from the Alexandria database"}, "ground_state": {"method": "r²SCAN", "program": "dft", "energy_above_hull_meV_per_atom": 80, "magnetic_order": "antiferromagnetic"}, "notes_on_the_results": {"notes": ["Every transition is moved up by 0.65 eV, which makes the least direct gap 0.99 eV, as in HSE06. The band gap in HSE06 is 0.93 eV, and without phonons nothing is absorbed between the two.", "The transition across r²SCAN's least direct gap is weak: its Kane energy 2|p|²/m is 0.02 eV, as a mean over polarisations (0.03 across c and 0.00 along c). No transition at that point up to 3.0 eV higher has a mean Kane energy of 1 eV.", "The polarisations' onsets lie close together: their spread, from where one reaches 1 per μm to where all do, is 0.06 eV.", "Up to 8 eV, the mean ε₂, smoothed by 0.1 eV, has peaks of 12 at 1.3 eV and 1.9 at 3.6 eV.", "Light of 589 nm lies above the direct gap, so the index there is the real part of a complex one, which we haven't tested and which can change fast with the wavelength. The mean index rises by 0.1433 from 656 to 486 nm, for an Abbe number of 5.5, which doesn't count, since the crystal absorbs at or near those wavelengths.", "Sunlight (AM1.5G) offers 51.8 mA/cm² above the band gap of 0.93 eV, of which a film 500 nm thick on a mirror, with no reflection at its front, absorbs 47.8 by direct transitions. With only the radiative loss of a perfect absorber with that gap, a film's efficiency would be 28.2%. That is as uncertain as the absorption near the edge.", "The shift exceeds the gap that it corrects, so the strength of the absorption near the edge is uncertain. Where that absorption is strong, the index is uncertain too, even at long wavelengths. In a magnet one shift for all transitions is crude, and those within an ion's own shell, which colour many such crystals, are missing. If p, d or f levels of Sb form a band edge, spin–orbit coupling mixes them, which can brighten a weak or forbidden transition, though not one that parity forbids.", "The order of its spins splits polarisations that the given structure makes alike, so the spread of the onsets is unsure, and the birefringence may owe something to that order.", "The remaining notes are on the crystal's structure and ground state.", "The ground state's band edges weren't searched for again with spin–orbit coupling, so its gap with that may be too wide."]}, "run_times": {"this_property": ["HSE06 single point with band energies, 2 runs (40 atoms, 12 k-points, spin-polarised): 82 s (bands at 5 k-points) and 87 s (bands at 7 k-points) on 32 vCPUs (AMD EPYC).", "r²SCAN single point with independent-particle optics (40 atoms, 100 k-points, 328 bands, k·p interpolation between the k-points, spin-polarised): 3.7 min on 16 vCPUs (AMD EPYC).", "r²SCAN single point with independent-particle optics (40 atoms, 100 k-points, 1 k-point for the optics, 86 empty bands, spin-polarised): 2.3 min on 16 vCPUs (AMD EPYC).", "Together these used 3.1 vCPU-hours."]}}